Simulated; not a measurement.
{"formula": "Ag2ZnSnS4", "space_group": "I-42m", "property": "spin–orbit splittings at the band edges", "method": {"name": "r²SCAN with spin–orbit coupling", "program": "dft", "known_error": "In our tests on 11 semiconductors with no atom heavier than tellurium, r²SCAN's split-off energies were typically 5% under the measured ones (in Carrier and Wei, arXiv:cond-mat/0403409), while its gaps are usually too narrow, and its spin splittings have had only one test against measurement (Sakano et al., arXiv:1205.3005)."}, "notes": ["The bands, and so the gap, were made self-consistent with spin–orbit coupling, with no atom moved.", "The remaining notes are on the crystal's structure and ground state.", "A real form can lie above another if it is made at high pressure or temperature. DFT can also misrank two forms, as r²SCAN puts rutile above anatase, and hcp Co above bcc.", "r²SCAN puts Cu's and Ag's filled d levels too high, so such a compound's gap is typically 0.6 to 1.1 eV too narrow, and can close."], "caution": "Some of these results are doubtful; see the notes after them.", "values": {"r²SCAN_gap_without_the_coupling_eV": 0.67, "r²SCAN_gap_with_the_coupling_eV": 0.65, "valence_top_at": "Γ", "conduction_bottom_at": "Γ", "valence_spin_splitting_meV": 0, "valence_spin_splitting_coefficient_α_eV_Å": 0.06, "conduction_spin_splitting_meV": 0, "conduction_spin_splitting_coefficient_α_eV_Å": 0.19}, "structure": {"cell": {"a": 5.48, "c": 12.211}, "sites": [["Ag", "4d", 0, 0.5, 0.25], ["Zn", "2a", 0, 0, 0], ["Sn", "2b", 0, 0, 0.5], ["S", "8i", 0.2443, 0.2443, 0.1145]], "relaxed_in": "r²SCAN", "starting_structure": "a calculated one from the Materials Project"}, "ground_state": {"method": "r²SCAN", "program": "dft", "energy_above_hull_meV_per_atom": 20, "magnetic_order": "none"}, "notes_on_the_results": {"notes": ["r²SCAN's gap with the coupling, 0.65 eV, is well under HSE06's with spin–orbit coupling, 1.33, which can make the spin splittings many times too large.", "Without the coupling, neither edge is a threefold level that lies clear of the other bands, so no split-off energy is given.", "Spins at the valence edge: the band's two branches lie within 1 meV of each other. Near Γ they part by 2αk, with a linear coefficient α of 0.06 eV Å across [0 0 1] and next to nothing along it. The two branches carry next to no spin.", "Spins at the conduction edge: the band's two branches lie within 1 meV of each other. Near Γ they part by 2αk, with a linear coefficient α of 0.19 eV Å across [0 0 1] and next to nothing along it. The spins turn the opposite way to k as k goes round the point, in Dresselhaus's pattern. Their component along any one axis makes up at most 50% of their squared length, with each direction of k weighted by its splitting squared.", "The remaining notes are on the crystal's structure and ground state.", "The crystal lies 20 meV per atom above another structure of this formula, one from Alexandria in space group I-4."]}, "run_times": {"this_property": ["r²SCAN+SOC single point with band energies (8 atoms, 75 k-points, with a search for the band edges): 41 s on 16 vCPUs (AMD EPYC)."]}}